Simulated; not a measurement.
{"formula": "Mn3VO6", "space_group": "Cmc2_1", "property": "Bader charges", "method": {"name": "r²SCAN+U (U = 1.7 eV on Mn and 1 eV on V), with Bader's analysis of the density", "program": "our DFT code", "known_error": "In our tests on over 100 crystals, our DFT code's and VASP's mean charges of an element differed by 0.01 e in the median, and by about 0.3 e at most, in perchlorates, where our DFT code's match a calculation with all the electrons."}, "notes": ["Sites are numbered by element in the order of the structure's list, and are given only where an element's atoms differ by 0.05 e or more.", "A Bader charge is not an oxidation state: in a salt it's usually smaller, and in an alloy it also counts how the atoms share the space.", "Our own script averages the atoms' charges, and gives any maximum of the density on a bond between two like atoms of a non-metal or metalloid to those atoms.", "The remaining notes are on the crystal's structure and ground state.", "In our tests on oxides, the gap in r²SCAN with a U missed measured ones by 0.5 eV on average, and was about as often too wide as too narrow.", "r²SCAN+U can choose the wrong magnetic order, or give one to a crystal that really has none."], "values": {"mean_charges_e": {"Mn": 1.65, "V": 2.24, "O": -1.2}, "charges_of_unlike_sites_e": {"Mn1": 1.77, "Mn2": 1.59, "O1": -1.2, "O2": -1.16, "O3": -1.26, "O4": -1.16}, "mean_basin_volumes_Å3": {"Mn": 9.9, "V": 7.2, "O": 13.2}}, "structure": {"cell": {"a": 8.539, "b": 10.098, "c": 5.384}, "sites": [["Mn", "4a", 0, 0.0455, 0], ["Mn", "8b", 0.2032, 0.3765, 0.0528], ["V", "4a", 0, 0.3324, 0.5713], ["O", "4a", 0, 0.263, 0.8683], ["O", "4a", 0, 0.4996, 0.1143], ["O", "8b", 0.1505, 0.0083, 0.2565], ["O", "8b", 0.163, 0.2826, 0.4129]], "relaxed_in": "r²SCAN+U (U = 1.7 eV on Mn and 1 eV on V)", "starting_structure": "a calculated one from the Alexandria database"}, "ground_state": {"method": "r²SCAN+U", "program": "our DFT code", "energy_above_hull_meV_per_atom": 44, "magnetic_order": "antiferromagnetic"}, "run_times": {"this_property": ["Our DFT code, r²SCAN+U single point with Bader charges (20 atoms, 180 k-points, spin-polarised): 62 s on 16 vCPUs (AMD EPYC)."]}}